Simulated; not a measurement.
{"material": "amorphous Ge₀.₆Al₀.₄O₁.₈ on Si", "family": "amorphous insulators on silicon, germanium and other cubic channels", "design": {"channel": "Si", "host": "Ge", "guest": "Al", "share": 0.4, "nitrogen": 0}, "what": "one periodic stack of amorphous Ge₀.₆Al₀.₄O₁.₈ and Si(001), with two interfaces", "formula": "Al18Ge27O97Si88", "method": "A stack is periodic, with two abrupt interfaces on Si(001), and has no native oxide, interlayer, hydrogen or fixed charge. The insulator has just enough extra anions to take the electrons of the faces' cut bonds. The insulator was melted and quenched between the faces by the learned potential PET-MAD, with every mass set to 25 u, under restraints that keep the channel whole, its back bonds free of anions, the anions apart and the film unpolarised. Then r²SCAN relaxed it for up to about eight steps at one k-point, with the channel's inner planes held, and lined up the two sides by the potentials at their atoms. The insulator's edges are medians over 6 cells of the glass alone, which PET-MAD quenched and r²SCAN relaxed. They are from PBE0 with 1/ε∞ of exact exchange, in one snapshot of PET-MAD's zero-point and 300 K vibrations. The channel's edges are HSE06's at r²SCAN's lattice, with the valence edge raised as spin–orbit coupling raises r²SCAN's. The code is our DFT code, but for the channel's lattice and spin–orbit shift and the glass's ε∞, which are VASP's.", "check_against_measurements": {"summary": "This method failed its check, against internal photoemission from one group on 12 channels and photoemission from seven groups on silicon. Between channels, a change in the insulator's conduction edge over the channel's valence edge was 0.68 eV off (root mean square), where 0.5 was allowed and predicting no change gives 0.70. A change of insulator was 0.69 eV off for electrons, against 0.64, and 0.87 for holes, against 0.92. Without silica, both were about twice as far off as predicting no change. Against internal photoemission, the conduction edges of insulators other than silica lay 0.5 eV too low on silicon, on average, and 0.5 eV too high on germanium. Barriers for holes were 0.7 eV too high on average, and Al₂O₃'s and HfO₂'s on silicon 0.9 to 2.3 eV too high. Nine of the alloy channels weren't compared, SiGe among them. The channel's gap, which the barrier for electrons subtracts, is unchecked, as are the density, the permittivity and the bonds.", "properties": {}}, "caveats": ["The potential feels no long-range field, and it sets where the ions near the interface end up, and so the interface's dipole. Melting eight pairs again in r²SCAN moved their mean barriers by up to 0.7 eV, and the standard errors leave that out.", "A stack has a gap if r²SCAN gives it over 0.3 eV at its one k-point. The others are averaged in, and the mean is unsound if they are the majority.", "By our own rule, a cell is partly crystallised if its cations' strongest Bragg peak is over half a perfect crystal's. Glassy ones have 0.15 to 0.4 of it, and some lie between.", "The hybrid's gaps of these glasses can miss those of real films by about 2 eV either way. Silica's is 9.9 eV against a measured 8.9 (Afanas'ev and Stesmans, 2000)."], "this_stack": {"electron_barrier_ev": null, "hole_barrier_ev": null, "r2scan_gap_at_one_k_point_ev": 0.215}, "mean_of_all_stacks": {"electron_barrier_ev": null, "hole_barrier_ev": null, "percent_with_a_gap": 10.0}, "partly_crystallised": false, "strongest_bragg_peak_of_the_cations": 0.197, "mean_atom_of_the_channel_faces": {"bonds_to_insulator_anions": 2.0, "bonds_to_insulator_cations": 0.0, "bonds_along_the_face": 0.0, "share_with_under_four_bonds": 0.0}, "largest_force_left_ev_angstrom": 0.125, "quench_ps": 14.7, "structure_from_learned_potential": {"lattice_angstrom": [[10.88, 0.0, 0.0], [0.0, 10.88, 0.0], [0.0, 0.0, 30.919]], "sites_fractional": [["Si", 0.9868, 0.9847, 0.4468], ["Si", 0.2634, 0.2744, 0.4311], ["Si", 0.0189, 0.5103, 0.4288], ["Si", 0.2205, 0.7122, 0.4448], ["Si", 0.5277, 0.0314, 0.4436], ["Si", 0.7314, 0.245, 0.439], ["Si", 0.4726, 0.4727, 0.4393], ["Si", 0.7778, 0.7745, 0.4445], ["Si", 0.1335, 0.3818, 0.3855], ["Si", 0.3796, 0.1233, 0.3963], ["Si", 0.1269, 0.8736, 0.4016], ["Si", 0.374, 0.6263, 0.3982], ["Si", 0.6217, 0.3785, 0.3943], ["Si", 0.8824, 0.1302, 0.4004], ["Si", 0.6294, 0.8785, 0.4008], ["Si", 0.8731, 0.6338, 0.3951], ["Si", 0.9996, 0.2484, 0.3513], ["Si", 0.2501, 0.997, 0.3544], ["Si", 0.0035, 0.7552, 0.3526], ["Si", 0.26, 0.5105, 0.3483], ["Si", 0.5005, 0.2492, 0.3511], ["Si", 0.7537, 0.0035, 0.3545], ["Si", 0.5029, 0.7537, 0.3552], ["Si", 0.75, 0.504, 0.3522], ["Si", 0.125, 0.125, 0.3079], ["Si", 0.375, 0.375, 0.3079], ["Si", 0.125, 0.625, 0.3079], ["Si", 0.375, 0.875, 0.3079], ["Si", 0.625, 0.125, 0.3079], ["Si", 0.875, 0.375, 0.3079], ["Si", 0.625, 0.625, 0.3079], ["Si", 0.875, 0.875, 0.3079], ["Si", 0.0, 0.0, 0.2639], ["Si", 0.25, 0.25, 0.2639], ["Si", 0.0, 0.5, 0.2639], ["Si", 0.25, 0.75, 0.2639], ["Si", 0.5, 0.0, 0.2639], ["Si", 0.75, 0.25, 0.2639], ["Si", 0.5, 0.5, 0.2639], ["Si", 0.75, 0.75, 0.2639], ["Si", 0.125, 0.375, 0.2199], ["Si", 0.375, 0.125, 0.2199], ["Si", 0.125, 0.875, 0.2199], ["Si", 0.375, 0.625, 0.2199], ["Si", 0.625, 0.375, 0.2199], ["Si", 0.875, 0.125, 0.2199], ["Si", 0.625, 0.875, 0.2199], ["Si", 0.875, 0.625, 0.2199], ["Si", 0.0, 0.25, 0.1759], ["Si", 0.25, 0.0, 0.1759], ["Si", 0.0, 0.75, 0.1759], ["Si", 0.25, 0.5, 0.1759], ["Si", 0.5, 0.25, 0.1759], ["Si", 0.75, 0.0, 0.1759], ["Si", 0.5, 0.75, 0.1759], ["Si", 0.75, 0.5, 0.1759], ["Si", 0.125, 0.125, 0.132], ["Si", 0.375, 0.375, 0.132], ["Si", 0.125, 0.625, 0.132], ["Si", 0.375, 0.875, 0.132], ["Si", 0.625, 0.125, 0.132], ["Si", 0.875, 0.375, 0.132], ["Si", 0.625, 0.625, 0.132], ["Si", 0.875, 0.875, 0.132], ["Si", 0.0012, 0.9994, 0.0864], ["Si", 0.2485, 0.2522, 0.0882], ["Si", 0.9968, 0.5035, 0.0867], ["Si", 0.2464, 0.7561, 0.0864], ["Si", 0.4993, 0.0011, 0.0863], ["Si", 0.75, 0.2492, 0.0867], ["Si", 0.5013, 0.5011, 0.0895], ["Si", 0.7509, 0.7491, 0.0875], ["Si", 0.1236, 0.3793, 0.0441], ["Si", 0.3746, 0.1309, 0.0433], ["Si", 0.1266, 0.8808, 0.0385], ["Si", 0.381, 0.6318, 0.0468], ["Si", 0.6238, 0.3779, 0.0446], ["Si", 0.8751, 0.1242, 0.042], ["Si", 0.6275, 0.8746, 0.0433], ["Si", 0.8744, 0.6279, 0.0407], ["Si", 0.019, 0.2358, 0.9997], ["Si", 0.2341, 0.0366, 0.9956], ["Si", 0.9769, 0.7735, 0.9951], ["Si", 0.2723, 0.4926, 0.0052], ["Si", 0.4743, 0.2816, 0.0005], ["Si", 0.7681, 0.9774, 0.9982], ["Si", 0.5242, 0.729, 0.9998], ["Si", 0.726, 0.5184, 0.9987], ["Ge", 0.9363, 0.0323, 0.7669], ["O", 0.4735, 0.5495, 0.6586], ["O", 0.5241, 0.2458, 0.9542], ["O", 0.4466, 0.056, 0.5845], ["O", 0.6215, 0.5839, 0.5656], ["Ge", 0.6123, 0.975, 0.6768], ["O", 0.6234, 0.4068, 0.8564], ["O", 0.1158, 0.735, 0.6981], ["Al", 0.6992, 0.7024, 0.6866], ["O", 0.7213, 0.2408, 0.9113], ["Al", 0.4913, 0.5106, 0.7209], ["O", 0.6396, 0.8501, 0.7154], ["Ge", 0.4152, 0.7709, 0.9024], ["O", 0.7504, 0.4848, 0.7939], ["O", 0.0718, 0.3749, 0.6019], ["O", 0.1023, 0.2825, 0.8625], ["O", 0.2273, 0.5059, 0.6532], ["O", 0.4433, 0.6269, 0.8779], ["O", 0.9982, 0.2736, 0.5291], ["O", 0.7559, 0.3086, 0.4863], ["Al", 0.7566, 0.6415, 0.5367], ["Ge", 0.3448, 0.498, 0.8748], ["Al", 0.1669, 0.1607, 0.8323], ["Ge", 0.7138, 0.0719, 0.9023], ["O", 0.2223, 0.2348, 0.7846], ["O", 0.2474, 0.182, 0.5446], ["O", 0.8747, 0.0846, 0.8895], ["O", 0.2641, 0.74, 0.494], ["O", 0.0364, 0.1152, 0.5859], ["O", 0.3637, 0.5636, 0.5583], ["O", 0.2384, 0.5654, 0.9615], ["O", 0.694, 0.0263, 0.956], ["O", 0.6307, 0.1042, 0.7105], ["O", 0.2725, 0.8913, 0.7349], ["O", 0.8498, 0.7453, 0.6906], ["Ge", 0.7, 0.3788, 0.6746], ["O", 0.2966, 0.0094, 0.9498], ["O", 0.9738, 0.5515, 0.734], ["Ge", 0.9965, 0.3764, 0.8391], ["O", 0.0206, 0.0807, 0.8134], ["Ge", 0.5556, 0.0165, 0.5447], ["O", 0.9921, 0.6056, 0.6355], ["O", 0.6141, 0.631, 0.7302], ["O", 0.0148, 0.5283, 0.8203], ["O", 0.9471, 0.3225, 0.7875], ["O", 0.8708, 0.5307, 0.5311], ["Al", 0.1641, 0.6668, 0.9285], ["O", 0.7529, 0.6577, 0.8736], ["O", 0.4837, 0.4657, 0.7793], ["O", 0.087, 0.0138, 0.6796], ["O", 0.1309, 0.6469, 0.5717], ["Ge", 0.7664, 0.804, 0.852], ["O", 0.36, 0.8328, 0.5636], ["O", 0.9629, 0.2923, 0.9561], ["O", 0.8181, 0.3245, 0.5695], ["O", 0.2454, 0.0102, 0.6154], ["O", 0.125, 0.0136, 0.8799], ["Ge", 0.1222, 0.8927, 0.713], ["O", 0.698, 0.2447, 0.7856], ["O", 0.8813, 0.8802, 0.4571], ["O", 0.407, 0.3639, 0.891], ["O", 0.3418, 0.3852, 0.7221], ["Al", 0.9859, 0.7247, 0.5928], ["O", 0.2804, 0.4672, 0.8184], ["O", 0.6333, 0.7404, 0.6357], ["O", 0.487, 0.0021, 0.4934], ["O", 0.0279, 0.7176, 0.9497], ["O", 0.0404, 0.0298, 0.4944], ["Ge", 0.3659, 0.8987, 0.6168], ["Al", 0.5945, 0.5886, 0.6219], ["Al", 0.7179, 0.8448, 0.6011], ["O", 0.7259, 0.967, 0.638], ["O", 0.5359, 0.3524, 0.5592], ["Al", 0.3126, 0.1487, 0.5941], ["O", 0.6506, 0.2781, 0.6348], ["O", 0.7286, 0.7108, 0.4876], ["O", 0.6332, 0.1359, 0.4492], ["Al", 0.1157, 0.5211, 0.6108], ["Ge", 0.2489, 0.3495, 0.675], ["O", 0.3656, 0.37, 0.4513], ["Ge", 0.2819, 0.698, 0.5485], ["Ge", 0.4614, 0.0991, 0.8338], ["O", 0.6695, 0.1301, 0.5515], ["O", 0.6846, 0.9254, 0.8746], ["O", 0.1139, 0.6078, 0.4516], ["O", 0.7214, 0.7713, 0.7982], ["O", 0.3122, 0.2577, 0.6365], ["O", 0.3055, 0.7636, 0.6404], ["O", 0.873, 0.4104, 0.8752], ["O", 0.0102, 0.8973, 0.754], ["Ge", 0.9769, 0.9915, 0.8632], ["Al", 0.2745, 0.9675, 0.8965], ["O", 0.4624, 0.946, 0.6605], ["O", 0.7188, 0.5312, 0.6547], ["Ge", 0.6625, 0.2719, 0.5773], ["Al", 0.3322, 0.6303, 0.6664], ["Ge", 0.9628, 0.2473, 0.6919], ["O", 0.8293, 0.7404, 0.5763], ["O", 0.7858, 0.0088, 0.7841], ["Al", 0.0836, 0.0001, 0.6226], ["O", 0.3684, 0.3852, 0.9916], ["O", 0.7644, 0.4603, 0.9527], ["Al", 0.1614, 0.5851, 0.8234], ["Al", 0.5589, 0.2943, 0.9019], ["O", 0.6236, 0.6231, 0.9869], ["O", 0.8721, 0.8768, 0.9819], ["O", 0.1067, 0.3114, 0.6985], ["Ge", 0.9779, 0.6566, 0.6908], ["O", 0.4798, 0.7831, 0.9532], ["O", 0.5632, 0.1399, 0.875], ["O", 0.2059, 0.7143, 0.797], ["O", 0.8971, 0.2284, 0.6424], ["Ge", 0.3169, 0.7537, 0.7602], ["O", 0.4565, 0.778, 0.7875], ["O", 0.5259, 0.5206, 0.4844], ["O", 0.1222, 0.1339, 0.9863], ["O", 0.4615, 0.2567, 0.806], ["O", 0.0245, 0.8636, 0.6093], ["O", 0.5342, 0.0236, 0.7909], ["Ge", 0.6016, 0.3675, 0.7999], ["Ge", 0.8816, 0.3839, 0.5099], ["O", 0.6263, 0.8799, 0.5574], ["Ge", 0.1162, 0.1622, 0.5147], ["O", 0.9255, 0.8454, 0.8495], ["Al", 0.8387, 0.3398, 0.9276], ["Ge", 0.6613, 0.0982, 0.766], ["O", 0.9101, 0.1361, 0.7262], ["Ge", 0.5992, 0.7661, 0.7638], ["O", 0.1665, 0.2155, 0.4642], ["O", 0.3589, 0.6338, 0.7234], ["Ge", 0.8786, 0.4454, 0.7599], ["Ge", 0.9657, 0.2597, 0.5903], ["Al", 0.7541, 0.5103, 0.8541], ["O", 0.8422, 0.3634, 0.7084], ["O", 0.3098, 0.095, 0.8517], ["O", 0.4195, 0.9089, 0.8739], ["O", 0.5953, 0.3837, 0.7157], ["O", 0.1933, 0.5713, 0.8805], ["O", 0.9618, 0.41, 0.4611], ["Al", 0.5013, 0.4977, 0.5386], ["O", 0.2517, 0.7934, 0.9101], ["Ge", 0.3361, 0.3467, 0.781]]}, "structure_after_r2scan": {"lattice_angstrom": [[10.88, 0.0, 0.0], [0.0, 10.88, 0.0], [0.0, 0.0, 30.919]], "sites_fractional": [["Si", 0.98, 0.9788, 0.4441], ["Si", 0.2665, 0.2771, 0.4301], ["Si", 0.0194, 0.5042, 0.4302], ["Si", 0.2157, 0.7098, 0.4436], ["Si", 0.525, 0.0259, 0.4429], ["Si", 0.7251, 0.2384, 0.4383], ["Si", 0.4722, 0.4746, 0.4373], ["Si", 0.7759, 0.7683, 0.4444], ["Si", 0.132, 0.3796, 0.3854], ["Si", 0.3773, 0.1204, 0.3971], ["Si", 0.1237, 0.8704, 0.4011], ["Si", 0.3713, 0.6269, 0.3979], ["Si", 0.6199, 0.3757, 0.3941], ["Si", 0.8781, 0.1277, 0.4], ["Si", 0.628, 0.8742, 0.4011], ["Si", 0.8719, 0.6265, 0.3966], ["Si", 0.9977, 0.2464, 0.3511], ["Si", 0.2483, 0.9956, 0.3541], ["Si", 0.0002, 0.7502, 0.3527], ["Si", 0.2579, 0.5092, 0.3481], ["Si", 0.4981, 0.2467, 0.351], ["Si", 0.751, 0.0008, 0.3541], ["Si", 0.5013, 0.7526, 0.3545], ["Si", 0.7488, 0.5013, 0.3521], ["Si", 0.125, 0.125, 0.3079], ["Si", 0.375, 0.375, 0.3079], ["Si", 0.125, 0.625, 0.3079], ["Si", 0.375, 0.875, 0.3079], ["Si", 0.625, 0.125, 0.3079], ["Si", 0.875, 0.375, 0.3079], ["Si", 0.625, 0.625, 0.3079], ["Si", 0.875, 0.875, 0.3079], ["Si", 0.0, 0.0, 0.2639], ["Si", 0.25, 0.25, 0.2639], ["Si", 0.0, 0.5, 0.2639], ["Si", 0.25, 0.75, 0.2639], ["Si", 0.5, 0.0, 0.2639], ["Si", 0.75, 0.25, 0.2639], ["Si", 0.5, 0.5, 0.2639], ["Si", 0.75, 0.75, 0.2639], ["Si", 0.125, 0.375, 0.2199], ["Si", 0.375, 0.125, 0.2199], ["Si", 0.125, 0.875, 0.2199], ["Si", 0.375, 0.625, 0.2199], ["Si", 0.625, 0.375, 0.2199], ["Si", 0.875, 0.125, 0.2199], ["Si", 0.625, 0.875, 0.2199], ["Si", 0.875, 0.625, 0.2199], ["Si", 0.0, 0.25, 0.1759], ["Si", 0.25, 0.0, 0.1759], ["Si", 0.0, 0.75, 0.1759], ["Si", 0.25, 0.5, 0.1759], ["Si", 0.5, 0.25, 0.1759], ["Si", 0.75, 0.0, 0.1759], ["Si", 0.5, 0.75, 0.1759], ["Si", 0.75, 0.5, 0.1759], ["Si", 0.125, 0.125, 0.132], ["Si", 0.375, 0.375, 0.132], ["Si", 0.125, 0.625, 0.132], ["Si", 0.375, 0.875, 0.132], ["Si", 0.625, 0.125, 0.132], ["Si", 0.875, 0.375, 0.132], ["Si", 0.625, 0.625, 0.132], ["Si", 0.875, 0.875, 0.132], ["Si", 0.0021, 0.997, 0.0869], ["Si", 0.2481, 0.2515, 0.0881], ["Si", 0.9981, 0.501, 0.0869], ["Si", 0.2474, 0.7546, 0.087], ["Si", 0.5001, 0.9993, 0.0871], ["Si", 0.7519, 0.247, 0.0873], ["Si", 0.5018, 0.4999, 0.0896], ["Si", 0.7514, 0.747, 0.0879], ["Si", 0.1219, 0.3767, 0.0429], ["Si", 0.3732, 0.1252, 0.0443], ["Si", 0.1263, 0.8759, 0.0391], ["Si", 0.3786, 0.6295, 0.0467], ["Si", 0.6237, 0.3728, 0.0457], ["Si", 0.8749, 0.12, 0.0425], ["Si", 0.6273, 0.8725, 0.0438], ["Si", 0.8724, 0.6225, 0.0414], ["Si", 0.0189, 0.228, 0.0004], ["Si", 0.2329, 0.0303, 0.9975], ["Si", 0.9771, 0.7661, 0.9975], ["Si", 0.2752, 0.4861, 0.0052], ["Si", 0.4748, 0.2736, 0.0034], ["Si", 0.7721, 0.97, 0.9995], ["Si", 0.5257, 0.7245, 0.0019], ["Si", 0.7228, 0.5131, 0.0003], ["Ge", 0.934, 0.0241, 0.7673], ["O", 0.4704, 0.5335, 0.658], ["O", 0.5197, 0.2319, 0.9567], ["O", 0.4296, 0.042, 0.5833], ["O", 0.6153, 0.5676, 0.5649], ["Ge", 0.6014, 0.9546, 0.6796], ["O", 0.6127, 0.3909, 0.8585], ["O", 0.1134, 0.72, 0.7017], ["Al", 0.6969, 0.6754, 0.6859], ["O", 0.7113, 0.2282, 0.9115], ["Al", 0.4955, 0.483, 0.7181], ["O", 0.6268, 0.8244, 0.7153], ["Ge", 0.4119, 0.7513, 0.9064], ["O", 0.7524, 0.4752, 0.7989], ["O", 0.0496, 0.3713, 0.6036], ["O", 0.1025, 0.2619, 0.8642], ["O", 0.2221, 0.4916, 0.6527], ["O", 0.4359, 0.6111, 0.8797], ["O", 0.9821, 0.2542, 0.5324], ["O", 0.7521, 0.3054, 0.4854], ["Al", 0.7513, 0.631, 0.5368], ["Ge", 0.3345, 0.4824, 0.8776], ["Al", 0.1688, 0.1529, 0.8289], ["Ge", 0.7071, 0.0601, 0.9026], ["O", 0.2161, 0.2281, 0.7824], ["O", 0.212, 0.1635, 0.5506], ["O", 0.86, 0.0778, 0.8818], ["O", 0.2558, 0.7423, 0.4939], ["O", 0.9977, 0.1194, 0.6108], ["O", 0.3537, 0.5535, 0.5559], ["O", 0.2489, 0.5507, 0.9583], ["O", 0.6979, 0.0136, 0.9561], ["O", 0.6177, 0.0789, 0.7156], ["O", 0.2721, 0.871, 0.7413], ["O", 0.8434, 0.7233, 0.6963], ["Ge", 0.7061, 0.3561, 0.6695], ["O", 0.2956, 0.9965, 0.9515], ["O", 0.9849, 0.5394, 0.7389], ["Ge", 0.9865, 0.349, 0.8438], ["O", 0.0284, 0.0595, 0.8149], ["Ge", 0.5416, 0.0019, 0.5443], ["O", 0.9889, 0.5991, 0.6385], ["O", 0.6134, 0.6057, 0.7301], ["O", 0.0078, 0.4998, 0.8205], ["O", 0.9378, 0.2986, 0.7923], ["O", 0.8654, 0.5192, 0.5337], ["Al", 0.1588, 0.6504, 0.9297], ["O", 0.7391, 0.6438, 0.875], ["O", 0.4841, 0.4475, 0.7766], ["O", 0.0988, 0.9975, 0.6867], ["O", 0.122, 0.6413, 0.5734], ["Ge", 0.7548, 0.7887, 0.8525], ["O", 0.3497, 0.8177, 0.566], ["O", 0.9561, 0.2769, 0.9562], ["O", 0.8, 0.3137, 0.5693], ["O", 0.2303, 0.994, 0.617], ["O", 0.1, 0.9728, 0.8916], ["Ge", 0.1232, 0.8743, 0.719], ["O", 0.6891, 0.2277, 0.7886], ["O", 0.8774, 0.8754, 0.4579], ["O", 0.3959, 0.3488, 0.8941], ["O", 0.3382, 0.3683, 0.7207], ["Al", 0.9772, 0.7187, 0.5957], ["O", 0.2796, 0.4513, 0.8195], ["O", 0.629, 0.7208, 0.6361], ["O", 0.4789, 0.9892, 0.4924], ["O", 0.0277, 0.7024, 0.9529], ["O", 0.0355, 0.0278, 0.4915], ["Ge", 0.3536, 0.8853, 0.6183], ["Al", 0.592, 0.5684, 0.621], ["Al", 0.7074, 0.8316, 0.6024], ["O", 0.7166, 0.9489, 0.6415], ["O", 0.5211, 0.339, 0.549], ["Al", 0.2967, 0.1311, 0.5953], ["O", 0.6154, 0.2884, 0.6282], ["O", 0.7297, 0.7058, 0.4887], ["O", 0.6284, 0.1311, 0.4523], ["Al", 0.1068, 0.5133, 0.6115], ["Ge", 0.2398, 0.3356, 0.6752], ["O", 0.3666, 0.3722, 0.4516], ["Ge", 0.2718, 0.688, 0.5465], ["Ge", 0.4533, 0.0298, 0.8452], ["O", 0.6559, 0.1143, 0.5528], ["O", 0.6718, 0.9103, 0.8753], ["O", 0.1128, 0.6032, 0.4532], ["O", 0.7157, 0.759, 0.798], ["O", 0.299, 0.241, 0.6371], ["O", 0.3002, 0.7512, 0.6442], ["O", 0.8666, 0.3961, 0.8787], ["O", 0.0019, 0.8835, 0.7568], ["Ge", 0.9676, 0.9744, 0.8638], ["Al", 0.2538, 0.9478, 0.9009], ["O", 0.4525, 0.9387, 0.6606], ["O", 0.718, 0.5163, 0.6544], ["Ge", 0.6418, 0.2624, 0.5728], ["Al", 0.33, 0.6136, 0.6667], ["Ge", 0.9446, 0.2551, 0.6973], ["O", 0.8213, 0.7295, 0.5779], ["O", 0.785, 0.001, 0.7864], ["Al", 0.071, 0.9905, 0.631], ["O", 0.3735, 0.3803, 0.9933], ["O", 0.7573, 0.4506, 0.9541], ["Al", 0.1543, 0.561, 0.8232], ["Al", 0.5464, 0.2764, 0.904], ["O", 0.6214, 0.6178, 0.9869], ["O", 0.8761, 0.8711, 0.9822], ["O", 0.0956, 0.3023, 0.6978], ["Ge", 0.9757, 0.6414, 0.6949], ["O", 0.4836, 0.7823, 0.9542], ["O", 0.5507, 0.1174, 0.8784], ["O", 0.2002, 0.6898, 0.7972], ["O", 0.8524, 0.2718, 0.6501], ["Ge", 0.3152, 0.7271, 0.7616], ["O", 0.4548, 0.749, 0.7894], ["O", 0.5241, 0.5282, 0.4823], ["O", 0.1252, 0.1304, 0.986], ["O", 0.4522, 0.2425, 0.8071], ["O", 0.0075, 0.8571, 0.6152], ["O", 0.5281, 0.9987, 0.7965], ["Ge", 0.5863, 0.3436, 0.8034], ["Ge", 0.8778, 0.3759, 0.5097], ["O", 0.6116, 0.8674, 0.5601], ["Ge", 0.1062, 0.1614, 0.5104], ["O", 0.9126, 0.8292, 0.8504], ["Al", 0.8273, 0.3256, 0.931], ["Ge", 0.6502, 0.0804, 0.7709], ["O", 0.9111, 0.1194, 0.7233], ["Ge", 0.5953, 0.7392, 0.7636], ["O", 0.1718, 0.2286, 0.4666], ["O", 0.3571, 0.6131, 0.7234], ["Ge", 0.8861, 0.4404, 0.7686], ["Ge", 0.9418, 0.2578, 0.5931], ["Al", 0.7441, 0.4943, 0.8571], ["O", 0.8379, 0.3639, 0.7192], ["O", 0.2933, 0.066, 0.8525], ["O", 0.4098, 0.8918, 0.8751], ["O", 0.5977, 0.3579, 0.7103], ["O", 0.1827, 0.5561, 0.8805], ["O", 0.9728, 0.4035, 0.4653], ["Al", 0.4924, 0.4914, 0.5347], ["O", 0.2506, 0.7763, 0.9118], ["Ge", 0.3375, 0.3327, 0.7804]]}, "definitions": "The barrier for holes is the channel's valence edge less the insulator's, and that for electrons is the insulator's conduction edge less the channel's. By our own rule, the glass's valence edge passes over one filled level for every 20 anions, which in oxides usually puts it 0.2 to 0.7 eV under the highest, and with nitrogen can put it further. Its conduction edge passes over up to as many empty levels that are spread over fewer than ten atoms.", "notes_on_the_results": {"why_null": "Most of this design's stacks have no gap, so charge can cross their interfaces and pin the line-up. The mean barriers are left null, as are those of each stack with no gap."}, "run_times": ["r²SCAN and HSE06 on the channel's crystal in our DFT code (8 atoms): 26 s on 16 vCPUs (Intel Xeon).", "melt, quench and vibrations of the glass with PET-MAD, 6 runs (112 atoms): 2,410 to 2,509 s each on 4 vCPUs (AMD EPYC).", "r²SCAN relaxation of the glass in our DFT code, 6 runs (112 atoms): 117 to 485 s each on 16 vCPUs (AMD EPYC, Intel Xeon).", "levels of the glass in our DFT code, once with HSE06 and twice with dielectric-dependent PBE0, 6 runs (112 atoms): 287 to 1,444 s each on 16 vCPUs (AMD EPYC, Intel Xeon).", "melt and quench of the insulator on the channel with PET-MAD, 10 runs (230 atoms): 515 to 1,377 s each on 16 vCPUs (AMD EPYC, Intel Xeon).", "r²SCAN relaxation of the stack in our DFT code, 10 runs (230 atoms): 91 to 261 s each on 16 vCPUs (AMD EPYC, Intel Xeon)."]}